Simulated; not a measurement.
{"formula": "Ba2TiO4", "space_group": "P2_1/c", "property": "relaxed structure and ground state", "method": {"name": "HSEsol", "program": "dft", "in_general": "The crystal is relaxed with density functional theory in a plane-wave PAW code, using HSEsol, a hybrid of PBEsol with a quarter of exact exchange at short range, with spin. DFT starts from a learned potential's guess (PET-MAD or PET-OMat) where that lies near the starting structure, and from the starting structure too where the guess goes far. A few collinear magnetic orders are tried wherever a moment survives, and the relaxation keeps the starting symmetry unless such an order lowers it. All this is at 0 K, for perfectly ordered crystals, without zero-point energy, spin–orbit coupling, a Hubbard U or long-range dispersion forces. Here r²SCAN relaxes each crystal first and searches its magnetic orders. HSEsol then relaxes it again on a coarser k-mesh, and its energy is corrected to the usual mesh by the change that r²SCAN shows between the two. In HSE06, where we tested it, that leaves an error of about 2 meV per atom in an insulator, and up to 20 in a metal. Where both functionals give a crystal no moments and a gap of over 0.15 eV, and r²SCAN shows that the coarser mesh displaces its structure, that is corrected in the same way.", "caveats": ["HSEsol keeps HSE06's screening length, which HSE06's authors chose partly by its agreement with 13 solids' measured band gaps, and this crystal may have been among them."]}, "values": {"volume_Å3_per_atom": 17.2, "density_g_per_cm3": 5.33, "formation_energy_eV_per_atom": -3.195, "band_gap_eV": 5.73, "least_direct_gap_eV": 5.88, "magnetic_order": "none"}, "structure": {"cell": {"a": 6.091, "b": 7.593, "c": 11.718, "beta": 117.28}, "sites": [["Ba", "4e", 0.0228, -0.0016, 0.3001], ["Ba", "4e", 0.3045, 0.1595, 0.0732], ["Ti", "4e", 0.3439, 0.7196, 0.083], ["O", "4e", 0.1421, 0.6749, 0.6371], ["O", "4e", 0.2628, 0.6808, 0.4284], ["O", "4e", 0.2757, 0.0091, 0.5642], ["O", "4e", 0.3333, 0.2426, 0.8105]], "relaxed_in": "HSEsol", "starting_structure": "a measured one from the Crystallography Open Database", "before_relaxation": {"space_group": "P2_1/c", "cell": {"a": 6.096, "b": 7.681, "c": 11.902, "beta": 117.77}, "sites": [["Ba", "4e", 0.0285, 0.0002, 0.3006], ["Ba", "4e", 0.31, 0.1588, 0.0754], ["Ti", "4e", 0.3413, 0.7202, 0.0824], ["O", "4e", 0.1445, 0.6757, 0.6396], ["O", "4e", 0.2505, 0.6801, 0.4267], ["O", "4e", 0.2872, 0.0066, 0.569], ["O", "4e", 0.3333, 0.2366, 0.8143]]}}, "measured": ["Measured at an unlisted temperature: a = 6.096 Å, b = 7.681 Å, c = 11.902 Å and β = 117.77° (Wu and Brown, Acta Crystallographica B 29, 2009, 1973; COD 2107242). The relaxed volume is 2.3% smaller. In the measured cell, the relaxed fractional coordinates put every atom within 0.07 Å of its measured place."], "notes_on_the_results": {"notes": ["Relaxed Ba₂TiO₄: space group P2_1/c, 28 atoms in the primitive cell, 17.20 Å³ per atom, 5.33 g/cm³", "Neighbours: Ba1 has 8 O at 2.68 to 2.91 Å. Ba2 has 7 O at 2.52 to 3.22 Å [1 more O at 3.45 Å]. Ti has 4 O (1 at 1.78, 1 at 1.80 and 2 at 1.81 Å) [TiO₄ tetrahedron, angles 104 to 113°]. O1 and O2 have 1 Ti at 1.81 Å and 4 Ba at 2.65 to 3.04 Å. O3 has 1 Ti at 1.78 Å and 3 Ba (1 at 2.52, 1 at 2.75 and 1 at 2.91 Å). O4 has 1 Ti at 1.80 Å and 4 Ba (3 at 2.68 to 2.81 and 1 at 3.22 Å). The shortest Ba–Ti distance is 3.35 Å and Ba–Ba 3.86 Å.", "Formation energy: −3.195 eV per atom, from bcc Ba (space group Im-3m), ω-Ti (space group P6/mmm, ferrimagnetic in the lowest state that our search found in HSEsol, unlike the real metal; HSEsol puts this form 27 meV per atom lower than hcp Ti) and O₂ molecules.", "Magnetism: no moments.", "r²SCAN had relaxed the crystal to 17.77 Å³ per atom.", "Band gap (HSEsol): 5.73 eV, indirect, from the zone-boundary point k = (0.5, 0, 0) to Γ. The least direct gap is 5.88 eV, at Γ. On this structure r²SCAN's gap is 4.88 eV, and its least direct gap is 5.01 eV. Here k is in the reciprocal axes of the conventional cell."]}, "run_times": {"this_calculation": ["r²SCAN single point, 3 runs (28 atoms): from 12 s (90 k-points) to 14 s (80 k-points) on 16 vCPUs (AMD EPYC), summing to 40 s.", "r²SCAN single point (28 atoms, 8 k-points): 8 s on 4 vCPUs (AMD EPYC).", "r²SCAN relaxation (28 atoms, 24 k-points, 5 steps): 18 s on 16 vCPUs (AMD EPYC).", "HSEsol relaxation (28 atoms, 8 k-points, 6 steps): 6.1 min on 16 vCPUs (Intel Xeon).", "r²SCAN single point with band energies, 3 runs (28 atoms, 24 k-points): from 8 s (bands at 10 k-points) to 50 s (bands at 74 k-points) on 16 vCPUs (AMD EPYC), summing to 70 s.", "HSEsol single point with band energies (28 atoms, 12 k-points, bands at 2 k-points): 90 s on 16 vCPUs (AMD EPYC).", "Together these used 2.6 vCPU-hours."]}}